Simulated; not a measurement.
{"formula": "K2BiHCl6", "space_group": "P1", "property": "relaxed structure and formation energy", "method": {"name": "r²SCAN+rVV10", "program": "dft"}, "notes": ["A learned potential took the relaxation's first steps, and DFT finished it. No distortion of lower symmetry was looked for, except any that an order of spins or orbitals brings, so the crystal may be unstable against one.", "The values with spin–orbit coupling rest on a further run, with no atom moved. All the others leave it out. In our tests on four compounds of Pb, formation energies lay 0.12 eV per atom below measured enthalpies on average without the coupling, and 0.03 below with it.", "The hull is built from a list of measured and predicted phases of these elements, in the same method. Most of those were relaxed by a learned potential and then loosely by DFT, which in a few left the potential's cell as it was.", "Without spin–orbit coupling, which lowers free atoms of Tl, Pb, Bi and Po, the cohesive energy is too high.", "A label such as K1 counts that element's sites, in the structure's order.", "The formation energy is relative to bcc K, rhombohedral Bi, H₂ molecules and Cl₂ molecules.", "Our list of phases has no other structure of this formula, so none was compared.", "Without spin–orbit coupling, the gap in r²SCAN+rVV10 of a compound of Pb, Bi or Po can be far wider than the real one, as it is in PbTe and Bi₂Te₃.", "With spin–orbit coupling a gap in r²SCAN+rVV10 is usually too narrow, so it needn't be nearer the real one than the gap without."], "caution": "Some of these results are doubtful; see the notes after them.", "values": {"formation_energy_eV_per_atom": -1.548, "energy_above_hull_meV_per_atom": 47, "cohesive_energy_eV_per_atom": 3.01, "band_gap_eV": 4.24, "gap_is_direct": false, "least_direct_gap_eV": 4.27, "density_g_per_cm3": 2.96, "volume_Å3_per_atom": 28.07, "magnetic_order": "none", "formation_energy_with_spin_orbit_eV_per_atom": -1.506, "band_gap_with_spin_orbit_eV": 3.3, "least_direct_gap_with_spin_orbit_eV": 3.35, "dimensions_of_bonding": 3, "is_polar": true, "nearest_neighbours_Å": {"H–Cl": 1.46, "Bi–Cl": 2.54, "K–Cl": 3.06}, "neighbours": {"K1": "7 Cl at 3.09 to 3.28 Å", "K2": "7 Cl at 3.06 to 3.40 Å", "Bi": "6 Cl at 2.54 to 3.08 Å [BiCl₆ octahedron, uneven bonds, angles 75 to 108°]", "H": "2 Cl at 1.46 and 1.65 Å (179° apart)", "Cl1": "1 H at 1.46 Å, 1 Bi at 3.08 Å and 2 K at 3.09 and 3.13 Å", "Cl2 and Cl6": "1 Bi at 2.54 to 2.61 Å and 2 K at 3.06 to 3.40 Å", "Cl3 and Cl5": "1 Bi at 2.71 to 2.73 Å and 3 K at 3.09 to 3.35 Å", "Cl4": "1 H at 1.65 Å, 1 Bi at 2.88 Å and 2 K at 3.17 and 3.28 Å"}, "lowest_mixture_of_other_formulas": [{"formula": "K2BiCl5", "space_group": "Pnma", "share_of_atoms": 0.8, "formation_energy_eV_per_atom": -1.835, "structure_is_from": "Alexandria"}, {"formula": "HCl", "space_group": "Cmc2_1", "share_of_atoms": 0.2, "formation_energy_eV_per_atom": -0.632, "structure_is_from": "the Materials Project"}], "energy_above_that_mixture_meV_per_atom": 47}, "structure": {"cell": {"a": 5.97, "b": 7.681, "c": 7.612, "alpha": 108.35, "beta": 111.81, "gamma": 104.07}, "sites": [["K", "1a", 0, 0, 0], ["K", "1a", 0.1588, 0.6741, 0.4501], ["Bi", "1a", 0.5774, 0.3595, 0.7739], ["H", "1a", 0.7734, 0.1449, 0.4164], ["Cl", "1a", 0.0199, 0.2482, 0.4234], ["Cl", "1a", 0.0543, 0.4033, 0.9564], ["Cl", "1a", 0.4488, 0.0602, 0.8855], ["Cl", "1a", 0.4941, 0.0322, 0.4079], ["Cl", "1a", 0.6856, 0.5912, 0.5868], ["Cl", "1a", 0.6987, 0.6839, 0.102]], "relaxed_in": "r²SCAN+rVV10", "before_relaxation": {"source": "a calculated one from the Alexandria database", "space_group": "P1", "cell": {"a": 6.19, "b": 7.849, "c": 8.094, "alpha": 101.35, "beta": 111.07, "gamma": 109.41}, "sites": [["K", "1a", 0, 0, 0], ["K", "1a", 0.1515, 0.6878, 0.4763], ["Bi", "1a", 0.5881, 0.3471, 0.7515], ["H", "1a", 0.7747, 0.1584, 0.4003], ["Cl", "1a", 0.0088, 0.2367, 0.3916], ["Cl", "1a", 0.0436, 0.3806, 0.8764], ["Cl", "1a", 0.4452, 0.0424, 0.8669], ["Cl", "1a", 0.4745, 0.0638, 0.4072], ["Cl", "1a", 0.6903, 0.6329, 0.6053], ["Cl", "1a", 0.7298, 0.6153, 0.0734]]}}, "notes_on_the_results": {"notes": ["The crystal's relaxation moved far from the starting structure.", "No moments survive from a start with parallel spins.", "The band gap is indirect, from the zone-boundary point k = (0, 0, 0.5) to a point near k = (0.41, 0.02, −0.4). The least direct gap lies at the zone-boundary point k = (0.5, 0, −0.5). Here k is in the reciprocal axes of the conventional cell."], "on_the_method": {"known_error": "On compounds with a large volume per atom in our tests, it missed measured formation enthalpies by 0.06 eV per atom and volumes by 1.7% on average. Its competing phases and elements may have used any of our builds. Put on one zero, their energies agreed within 0.13 meV per atom in nine of ten, but about one magnetic run in fifty ended in another state."}}, "run_times": {"relaxation_and_ground_state": ["The learned potential PET-MAD, first guess at the structure, which DFT may not use (10 atoms): 23 s on 4 vCPUs (Intel Xeon).", "r²SCAN+rVV10 single point, 2 runs (10 atoms): 10 s (36 k-points, spin-polarised) and 22 s (175 k-points) on 16 vCPUs (Intel Xeon).", "r²SCAN+rVV10 single point (10 atoms, 36 k-points): 7 s on 4 vCPUs (AMD EPYC).", "r²SCAN+rVV10 relaxation, 2 runs (10 atoms, 36 k-points): 6 s (2 steps) and 18 s (12 steps) on 16 vCPUs (Intel Xeon).", "r²SCAN+rVV10 single point with band energies, 3 runs (10 atoms, 36 k-points): from 8 s (bands at 30 k-points) to 18 s (bands at 156 k-points) on 16 vCPUs (Intel Xeon), summing to 39 s.", "r²SCAN+rVV10+SOC single point with band energies, 2 runs (10 atoms, 36 k-points): 16 s (bands at 14 k-points) and 18 s (with a search for the band edges over many further k-points) on 16 vCPUs (Intel Xeon).", "Together these used 36 vCPU-minutes."]}}